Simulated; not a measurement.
{"formula": "Na3CeBr6", "space_group": "R3", "property": "effective masses", "method": {"name": "r²SCAN+U without spin–orbit coupling or phonons, as the bare bands' conductivity masses, averaged over each edge's carriers at 300 K", "program": "The DFT code and BoltzTraP2 26.3.1"}, "notes": ["A carrier's mass is the harmonic mean over directions.", "The distance to the next band is the least at one k-point, among the states within 0.1 eV of the edge.", "A density-of-states mass is that of one band with both spins which would hold as many carriers.", "The moments are held in their order, which a real crystal may have lost at 300 K. Another order, even of nearly the same energy, can halve or double a heavy mass.", "Values are capped at 50 mₑ. A heavier mass is only rough, and the interpolation's noise can make it far too light.", "These masses can depend strongly on the U, and with the same U two codes differed by a quarter in one of our tests. Real carriers in such a crystal may hop as small polarons, which are left out.", "Coordinates of k are in the reciprocal axes of the conventional cell.", "The remaining notes are on the crystal's structure and ground state.", "In our tests on UO₂, CeO₂ and CeF₃, the gap in r²SCAN+U was about 1 to 3 eV too narrow (against the measured gaps in Chen and Kaltsoyannis, J. Phys. Chem. C 126, 11426, 2022; Lukens et al., Chemical Science, 2023; and Itoh et al., Journal of Luminescence, 2009).", "r²SCAN+U can choose the wrong magnetic order, or give one to a crystal that really has none."], "caution": "Some of these results are doubtful; see the notes after them.", "values": {"electron_mass_mₑ": "over 50", "electron_masses_by_direction_mₑ": {"in the ab plane": "over 50", "along c": "over 50"}, "electron_density_of_states_mass_mₑ": 35, "effective_density_of_conduction_states_at_300_K_per_cm3": 5.1e+21, "conduction_bottom_at": "zone-boundary point k = (0, 0, 1.5)", "distance_to_the_next_conduction_band_of_its_spin_eV": 0.0, "distance_to_the_conduction_bottom_of_the_other_spin_eV": 0.85, "hole_mass_mₑ": "over 50", "hole_density_of_states_mass_mₑ": 24, "effective_density_of_valence_states_at_300_K_per_cm3": 3e+21, "valence_top_at": "zone-boundary point k = (0, 0.5, 1)", "distance_to_the_next_valence_band_of_its_spin_eV": 1.43, "distance_to_the_valence_top_of_the_other_spin_eV": 1.42}, "structure": {"cell": {"a": 7.435, "c": 20.161}, "sites": [["Na", "3a", 0, 0, 0], ["Na", "3a", 0, 0, 0.1963], ["Na", "3a", 0, 0, 0.4953], ["Ce", "3a", 0, 0, 0.6904], ["Br", "9b", 0.0022, 0.6961, 0.5977], ["Br", "9b", 0.0283, 0.351, 0.7641]], "relaxed_in": "r²SCAN+U (U = 1 eV on Ce)", "starting_structure": "a guess, made by putting other elements into another crystal's structure, and relaxing or resizing it with learned potentials"}, "ground_state": {"method": "r²SCAN+U", "program": "dft", "energy_above_hull_meV_per_atom": 16, "magnetic_order": "ferromagnetic", "kind_of_order_is_decided_in_this_method": false}, "notes_on_the_results": {"notes": ["Electrons, whose edge lies at the zone-boundary point k = (0, 0, 1.5): 550 mₑ in the ab plane and 380 along c, with a harmonic mean of 480. Their density-of-states mass, that of one band with both spins which would hold as many carriers as all their valleys do, is 34.7 mₑ. At the edge's own wavevector, the next band of its spin lies 0.02 eV higher. Among the states within 0.1 eV of the edge, that vertical distance falls to zero. The other spin's edge lies about 0.85 eV higher.", "The valence band comes within 0.02 eV of its top at the zone-boundary point k = (0, 0, 1.5) too.", "Holes, whose edge lies at the zone-boundary point k = (0, 0.5, 1): over 100000 mₑ in all directions. Their band comes within 0.02 eV of that edge at the zone-boundary point k = (0, 0, 1.5), where the gap counts as direct. Their density-of-states mass, that of one band with both spins which would hold as many carriers as all their valleys do, is 24.5 mₑ. At the edge's own wavevector, the next band of its spin lies 1.46 eV lower. Among the states within 0.1 eV of the edge, that vertical distance falls to about 1.43 eV. The other spin's edge lies about 1.42 eV lower.", "HSE06 puts the conduction bottom at zone-boundary point k = (0.5, 0, 0.5), so the electrons' masses may differ from these.", "HSE06 puts the valence top at zone-boundary point k = (0.5, 0, 0.5), so the holes' masses may differ from these.", "The gap of these bands, 2.15 eV, is well under HSE06's, 4.84, so their edges may be other states than the real ones, or have other shapes.", "The conduction band may be cerium's 4f, which r²SCAN misplaces.", "A check of the slopes at some points suggests that the interpolation makes the electrons about 9% too heavy.", "The remaining notes are on the crystal's structure and ground state.", "The magnetic order is undecided, since the lowest states are too close to rank with confidence. The spins lie 7.4 Å or more apart and hardly couple, so they would be paramagnetic at all but the lowest temperatures."], "on_the_method": {"known_error": "We have no test on magnets or on bands as narrow as its electrons' and holes', whose masses depend strongly on the functional and the U, and whose real carriers often hop as small polarons."}}, "run_times": {"this_property": ["r²SCAN+U single point with band energies, 5 runs (10 atoms, 128 k-points, spin-polarised): from 40 s (bands at 1 k-point) to 2.2 min (bands at 320 k-points) on 16 vCPUs (Intel Xeon), summing to 6.7 min.", "BoltzTraP2, band interpolation and Boltzmann transport (10 atoms, 4 bands, 35 irreducible k-points): 2 s on 4 vCPUs (AMD EPYC).", "Together these used 1.8 vCPU-hours."]}}